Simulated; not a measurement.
{"formula": "Hg7InS6Cl5", "space_group": "P-1", "property": "relaxed structure and ground state", "method": {"name": "rVV10", "program": "VASP 6.6.1", "in_general": "The crystal is relaxed with density functional theory in VASP, a plane-wave PAW code, using rVV10, a nonlocal van der Waals functional, with spin. DFT starts from a learned potential's guess (PET-MAD or PET-OMat) where that lies near the starting structure, and from the starting structure too where the guess goes far. A few collinear magnetic orders are tried wherever a moment survives, and the relaxation keeps the starting symmetry unless such an order lowers it. All this is at 0 K, for perfectly ordered crystals, without zero-point energy, spin–orbit coupling or a Hubbard U. VASP gives the energies, forces and stresses, and our own optimiser moves the atoms and the cell, with the stress corrected for the finite cutoff."}, "values": {"volume_Å3_per_atom": 26.18, "density_g_per_cm3": 6.3, "formation_energy_eV_per_atom": -0.502, "band_gap_eV": 1.24, "least_direct_gap_eV": 1.28, "magnetic_order": "none"}, "structure": {"cell": {"a": 7.536, "b": 10.485, "c": 13.944, "alpha": 108.75, "beta": 104.9, "gamma": 93.75}, "sites": [["Hg", "1a", 0, 0, 0], ["Hg", "1h", 0.5, 0.5, 0.5], ["Hg", "2i", 0.0248, 0.3889, 0.6599], ["Hg", "2i", 0.212, 0.364, 0.9407], ["Hg", "2i", 0.2897, 0.1223, 0.5592], ["Hg", "2i", 0.3124, 0.7134, 0.9393], ["Hg", "2i", 0.3689, 0.9591, 0.232], ["Hg", "2i", 0.3748, 0.4597, 0.2289], ["In", "2i", 0.1186, 0.8623, 0.6774], ["S", "2i", 0.0414, 0.5003, 0.8499], ["S", "2i", 0.1314, 0.2908, 0.5035], ["S", "2i", 0.1303, 0.8316, 0.0673], ["S", "2i", 0.3633, 0.628, 0.3928], ["S", "2i", 0.3646, 0.2662, 0.0717], ["S", "2i", 0.3956, 0.9274, 0.5996], ["Cl", "2i", 0.0253, 0.9191, 0.3278], ["Cl", "2i", 0.1381, 0.2064, 0.2479], ["Cl", "2i", 0.2624, 0.6432, 0.6677], ["Cl", "2i", 0.3237, 0.9738, 0.868], ["Cl", "2i", 0.4814, 0.3166, 0.8277]], "relaxed_in": "rVV10", "starting_structure": "a measured one from the Crystallography Open Database", "before_relaxation": {"space_group": "P-1", "cell": {"a": 7.374, "b": 10.452, "c": 13.752, "alpha": 109.41, "beta": 105.26, "gamma": 93.75}, "sites": [["Hg", "1a", 0, 0, 0], ["Hg", "1h", 0.5, 0.5, 0.5], ["Hg", "2i", 0.0148, 0.3855, 0.6596], ["Hg", "2i", 0.2109, 0.3607, 0.9411], ["Hg", "2i", 0.2867, 0.1203, 0.5649], ["Hg", "2i", 0.3077, 0.7033, 0.9374], ["Hg", "2i", 0.3717, 0.9579, 0.2282], ["Hg", "2i", 0.3756, 0.4559, 0.2281], ["In", "2i", 0.1152, 0.8596, 0.675], ["S", "2i", 0.0421, 0.4943, 0.851], ["S", "2i", 0.1317, 0.2855, 0.5098], ["S", "2i", 0.1322, 0.8337, 0.0635], ["S", "2i", 0.3645, 0.6214, 0.3912], ["S", "2i", 0.3704, 0.2683, 0.071], ["S", "2i", 0.3945, 0.9292, 0.6024], ["Cl", "2i", 0.0248, 0.9227, 0.3256], ["Cl", "2i", 0.1414, 0.2077, 0.2518], ["Cl", "2i", 0.2512, 0.6418, 0.6649], ["Cl", "2i", 0.3202, 0.9719, 0.8652], ["Cl", "2i", 0.4873, 0.3219, 0.8307]]}}, "measured": ["Measured at an unlisted temperature: a = 7.374 Å, b = 10.452 Å, c = 13.752 Å, α = 109.41°, β = 105.26° and γ = 93.75° (Liu et al., Inorganic Chemistry, 2012; COD 4328966). The relaxed volume is 4.7% larger. In the measured cell, the relaxed fractional coordinates put every atom within 0.12 Å of its measured place."], "notes_on_the_results": {"notes": ["Relaxed Hg₇InS₆Cl₅: space group P-1, 38 atoms in the primitive cell, 26.18 Å³ per atom, 6.30 g/cm³", "Neighbours: Hg1, Hg2 and Hg5 have 2 S at 2.40 to 2.42 Å (170 to 180° apart) [more S from 3.35 Å]. Hg3 has 3 S (1 at 2.45, 1 at 2.49 and 1 at 2.81 Å, the nearest two 159° apart) and 1 Cl at 3.07 Å [HgS₃Cl, with angles of 80 to 159°; 1 more Cl at 3.29 Å]. Hg4 has 3 S (1 at 2.42, 1 at 2.45 and 1 at 3.14 Å, the nearest two 165° apart) and 1 Cl at 2.85 Å [HgS₃Cl, with angles of 80 to 165°]. Hg6 has 3 S (1 at 2.48, 1 at 2.58 and 1 at 2.65 Å) and 2 Cl at 3.19 and 3.35 Å [1 more Cl at 3.53 Å]. Hg7 has 2 S at 2.42 and 2.43 Å (176° apart) and 4 Cl at 3.11 to 3.27 Å. Hg8 has 3 S (1 at 2.42, 1 at 2.44 and 1 at 3.15 Å, the nearest two 172° apart) and 3 Cl (1 at 2.93, 1 at 3.17 and 1 at 3.22 Å). In has 4 Cl at 2.54 to 2.61 Å and 2 S at 2.65 and 2.73 Å [InCl₄S₂ octahedron, angles 81 to 99°]. S1 has 4 Hg (3 at 2.42 to 2.65 and 1 at 3.15 Å). S2 and S6 have 2 Hg at 2.41 to 2.45 Å and 1 In at 2.65 to 2.73 Å. S3 has 4 Hg (3 at 2.40 to 2.58 and 1 at 3.14 Å). S4 has 3 Hg (1 at 2.40, 1 at 2.42 and 1 at 2.81 Å, the nearest two 94° apart). S5 has 3 Hg (1 at 2.44, 1 at 2.45 and 1 at 2.48 Å). Cl1 has 1 In at 2.61 Å. Cl2 has 1 In at 2.59 Å and 3 Hg (1 at 3.20, 1 at 3.22 and 1 at 3.28 Å). Cl3 and Cl4 have 1 In at 2.54 to 2.58 Å and 2 Hg at 3.07 to 3.19 Å. Cl5 has 4 Hg at 2.85 to 3.35 Å. The shortest Hg–Hg distance is 3.53 Å and Hg–In 3.88 Å.", "Formation energy: −0.502 eV per atom, from bcc Hg (space group Im-3m; rVV10 puts this form 18 meV per atom lower than α-Hg), fcc In (space group Fm-3m, not its usual form), orthorhombic S₈ (space group Fddd) and Cl₂ molecules.", "Magnetism: no moments survive from a start with parallel spins.", "Band gap (rVV10): 1.24 eV, indirect, from the zone-boundary point k = (0, 0.5, −0.5) to Γ. The least direct gap is 1.28 eV, at Γ. Here k is in the reciprocal axes of the conventional cell."]}, "run_times": {"this_calculation": ["The learned potential PET-MAD, first guess at the structure, which DFT may not use (38 atoms): 15 s on 4 vCPUs (AMD EPYC).", "VASP, rVV10 single point (38 atoms, 6 k-points, spin-polarised, light settings): 6.6 min on 32 vCPUs (AMD EPYC).", "The learned potential PET-OMat, finite-difference Hessian to precondition DFT's relaxation, 2 runs (38 atoms): 18 to 19 s each on 4 vCPUs (AMD EPYC).", "VASP, rVV10 relaxation, 2 runs (38 atoms): 25 min (24 k-points, 3 steps) and 27 min (6 k-points, 6 steps) on 32 vCPUs (AMD EPYC).", "VASP, rVV10 single point with band energies (38 atoms, 12 k-points, bands at 103 k-points): 71 min on 32 vCPUs (AMD EPYC).", "Together these used 69 vCPU-hours."]}}